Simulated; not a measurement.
{"subject": "A step of wet etching: the Ge–N bond of GeF₃–NHGe(OH)₃, attacked in water by HF with H₃O⁺, with 3 further water molecules", "context": "The cluster is a free molecule that stands for one site of the oxidised surface of a nitride of Ge, with no lattice to hold it. The etchant is met in acidified HF. Clusters and etchants are crossed systematically, so this needn't be a workable etch, and one step's rate isn't a film's etch rate.", "cluster_smiles": "[OH][Ge]([OH])([OH])[NH:2][Ge:1]([F])([F])[F]", "etchant_smiles": "[FH:3].[OH3+]", "numbered_atoms": "1 is the centre, 2 leaves it, and 3 or an atom like it attacks. Protons on N, O, S and halogens are free to move, so the names are of the starting forms.", "total_charge": 1, "method": {"search": "A learned potential (OrbMol-v2), with a correction for the solvent that we fitted to DFT, searched at random for the complexes, intermediates and saddles, with protons passing directly or by way of the other molecules. It kept only paths on which the named etchant breaks the named bond, though a water may bind the centre too, and which leave the cluster's other bonds whole. So an attack by another of the molecules, on another bond or on a capping group may be faster. Most of that search ran on a quicker network that we taught to copy the potential, which then refined the lowest. All structures are closed shells, so no path by way of radicals, or of the solid's own electrons and holes, was searched.", "structures_and_vibrations": "B3LYP-D4 in PySCF, in a C-PCM continuum of water with SMD's radii (but at least 2 Å for metals), then converged the lowest candidates, followed each saddle downhill to both its ends by relaxations in short steps, and gave the vibrations, by differences of its forces. Its basis is def2-SVP on H to F, and def2-TZVP on heavier atoms without the main groups' f functions, with diffuse functions on N, chalcogens and halogens. Every structure, vibration and energy here is from DFT or beyond. ", "energies": "Final energies are single points by PySCF, in the def2-TZVPD basis with density fitting, in SMD's continuum of water at 25 °C, with SMD18's radii for Br and I and at least 2 Å for each metal. Elements past Kr have def2's scalar-relativistic core potentials, and there is no other relativity, no spin–orbit coupling and no counterpoise correction. The second continuum is C-PCM, with 1.2 times the van der Waals radii (1.32 Å for H, and at least 2.4 Å for metals) and no surface tensions. The values in a vacuum are on the same structures. There most ions with two or more negative charges don't bind their last electrons, which only the basis holds in. CCSD(T) is a composite estimate of its basis limit in a vacuum, with ωB97M-V's solvation energy added: Hartree–Fock in quadruple zeta, MP2's correlation extrapolated from triple and quadruple zeta (both by PySCF), and Psi4's DLPNO-CCSD(T) less its local MP2 in triple zeta, with its normal cut-offs, but for a tight one on pairs and looser ones on triples. The bases are jun-cc-pV(n+d)Z for H, B to F and Al to Cl, cc-pwCVnZ for the d block, and aug-cc-pwCVnZ less its highest diffuse shell for the heavier p block, with core potentials from Cu on. The d block's outer cores and the heavier p block's d shells are correlated, and other cores are frozen. On 14 small reactions of ours, the local approximation was 0.014 eV (0.6% of their mean size) from canonical CCSD(T) on average, and at most 0.04 eV (3%), and bound every complex a little too weakly.", "charges_and_bond_orders": "Charges, Wiberg's bond orders (both in intrinsic atomic orbitals) and frontier levels are ωB97M-V's in SMD. Atoms are numbered by their lines in that point's own structure, and angles are in degrees.", "free_energies": "A free energy adds to each method's energy the zero-point and thermal terms of a rigid rotor and harmonic oscillator, with Grimme's free-rotor entropy for soft modes, at 1 mol/L. Each state is the lowest arrangement that was found for it, with no symmetry number or entropy of conformers, so values are for one bond. Changes of conformer and of hydrogen bonds, the moves of protons away from an intermediate's centre or within the reactants' and products' complexes, and a metal's uptake of water are all taken to be fast.", "barriers_and_rates": "The barrier is the largest rise in free energy along the path, from the separate reactants, their complex, or any intermediate that is reached before that rise's top. B3LYP-D4, with estimated thermal terms, judges which minima off the path are so reached. But where such a minimum seemed deep enough to raise the barrier, and its way in lay within about 30 kJ/mol of that top, ωB97M-V at 25 °C settles it for all methods. Every method's barrier is along the path that is lowest by ωB97M-V, which needn't be its own lowest. Rates are Eyring's, with no tunnelling or recrossing. The continuum is that of pure water at 25 °C at every temperature, which is a rough stand-in for a hot or concentrated bath, and its own entropy is counted in the energy. Bringing molecules together costs a gas's entropy here, so a barrier from the separate reactants probably grows too fast with temperature, by roughly 15 kJ/mol in 100 K, and these rates give no reliable activation energy."}, "known_errors": "These calculations missed their check against measurements, in every method. On 31 measured rates of molecules in water, ωB97M-V's barriers are 13 kJ/mol (17%) off on average, which is over a hundredfold in rate. It orders 49 of 53 clearly different pairs of molecules' rates rightly, but its differences are about as far off as the measured ones are large. Against 19 etch rates of Si, Ge and their compounds, each taken as one site's barrier, it's 27 kJ/mol (30%) off, and orders only 16 of 21 clear pairs rightly, so it doesn't predict selectivities. Its 22 activation energies are 30 kJ/mol (51%) too low on average. No molecule tested an oxidation, fluoride's attack on Si, or any bond of Si or Ge but Si–O, and nothing tested HfO₂, ZrO₂, a low-k film or any III–V compound but AlN. In our own tests, three new searches in place of the one, with an earlier and less thorough way of following them up, moved 102 barriers by 4 kJ/mol (6%) on average, 13 of them by over 10, and by at most 26. Converging and vibrating the structures again in a triple-zeta basis on every atom moved 21 smaller cases' barriers by 1.2 kJ/mol (1.4%) on average, and by at most 4. The forces leave out the grid's response. Adding it, on a finer grid, moved 34 structures' free energies by 0.3 kJ/mol on average (0.4% of a typical barrier), and by at most 3.", "separate_reactants": {"about": "The zero of every level is the cluster alone at 1 mol/L, and the etchant together with its waters at 1 mol/L, each in the continuum. That leaves out the coming together of HF and H₃O⁺ from a dilute bath, whose free energy is +21 kJ/mol by ωB97M-V at 1 mol/L, from three waters round each.", "cluster": {"centre": "Ge6", "centre's_charge": 1.94, "centre's_neighbours": [{"atoms": "Ge6–N5", "group": "NH(Ge), which leaves", "length_ang": 1.775, "bond_order": 0.92, "charge": -1.1, "hydrogen_bonds_accepted": 0}, {"atoms": "Ge6–F7", "group": "F", "length_ang": 1.742, "bond_order": 0.66, "charge": -0.55, "hydrogen_bonds_accepted": 0, "angle_from_the_leaving_atom": 116}, {"atoms": "Ge6–F8", "group": "F", "length_ang": 1.739, "bond_order": 0.67, "charge": -0.55, "hydrogen_bonds_accepted": 0, "angle_from_the_leaving_atom": 112}, {"atoms": "Ge6–F9", "group": "F", "length_ang": 1.742, "bond_order": 0.66, "charge": -0.55, "hydrogen_bonds_accepted": 0, "angle_from_the_leaving_atom": 116}], "highest_filled_eV": -10.963, "lowest_empty_eV": 0.204, "imaginary_modes_counted_as_real_per_cm": ["19i"]}, "etchant_with_its_waters": {"molecules": "HF + H₃O⁺ + 3 H₂O", "highest_filled_eV": -12.274, "imaginary_modes_counted_as_real_per_cm": ["30i"]}}, "mechanism": "associative: the centre takes a new group, and the bond breaks afterwards", "lowest_path_found": [{"point": "the reactants' complex", "molecules": "Ge₂H₄NO₃F₃ + HF + H₃O⁺ + 3 H₂O", "free_energy_at_25_C_kJ_per_mol": {"ωB97M-V": 30.5, "PBE0-D3(BJ)": 26.1, "r²SCAN-D4": 29.7, "LC-ωPBE-D3(BJ)": 34.5, "ωB97M-V in C-PCM": 42.9}, "energy_without_thermal_terms_by_ωB97M-V_kJ_per_mol": -47.2, "centre": "Ge6", "centre's_charge": 1.95, "centre's_neighbours": [{"atoms": "Ge6–N5", "group": "NH(Ge), which leaves", "length_ang": 1.77, "bond_order": 0.93, "charge": -1.1, "hydrogen_bonds_accepted": 0}, {"atoms": "Ge6–F7", "group": "F", "length_ang": 1.735, "bond_order": 0.68, "charge": -0.54, "hydrogen_bonds_accepted": 0, "angle_from_the_leaving_atom": 114}, {"atoms": "Ge6–F8", "group": "F", "length_ang": 1.738, "bond_order": 0.67, "charge": -0.55, "hydrogen_bonds_accepted": 0, "angle_from_the_leaving_atom": 114}, {"atoms": "Ge6–F9", "group": "F", "length_ang": 1.754, "bond_order": 0.63, "charge": -0.54, "hydrogen_bonds_accepted": 1, "angle_from_the_leaving_atom": 116}], "imaginary_modes_counted_as_real_per_cm": ["13i"]}, {"point": "saddle 1", "what": "Between the two ends of its descents, Ge6–O11 forms.", "unstable_mode_per_cm": "38i", "that_mode_mostly_changes": ["Ge6–O11"], "free_energy_at_25_C_kJ_per_mol": {"ωB97M-V": 26.9, "PBE0-D3(BJ)": 25.7, "r²SCAN-D4": 26.2, "LC-ωPBE-D3(BJ)": 28.6, "ωB97M-V in C-PCM": 33.6}, "energy_without_thermal_terms_by_ωB97M-V_kJ_per_mol": -37.1, "note": "By ωB97M-V, with the thermal terms, it lies under a neighbouring minimum, and so is no barrier from that side.", "centre": "Ge6", "centre's_charge": 1.93, "centre's_neighbours": [{"atoms": "Ge6–N5", "group": "NH(Ge), which leaves", "length_ang": 1.776, "bond_order": 0.91, "charge": -1.08, "hydrogen_bonds_accepted": 0}, {"atoms": "Ge6–F7", "group": "F", "length_ang": 1.743, "bond_order": 0.65, "charge": -0.54, "hydrogen_bonds_accepted": 0, "angle_from_the_leaving_atom": 119}, {"atoms": "Ge6–F8", "group": "F", "length_ang": 1.739, "bond_order": 0.67, "charge": -0.55, "hydrogen_bonds_accepted": 0, "angle_from_the_leaving_atom": 113}, {"atoms": "Ge6–F9", "group": "F", "length_ang": 1.735, "bond_order": 0.68, "charge": -0.54, "hydrogen_bonds_accepted": 0, "angle_from_the_leaving_atom": 112}, {"atoms": "Ge6–O11", "group": "OH₂", "length_ang": 3.352, "bond_order": 0, "charge": -0.72, "hydrogen_bonds_accepted": 1, "angle_from_the_leaving_atom": 72}]}, {"point": "intermediate 1", "what": "an adduct", "molecules": "Ge₂H₆NO₄F₃ + F⁻ + 2 H₃O⁺ + H₂O", "free_energy_at_25_C_kJ_per_mol": {"ωB97M-V": 4.0, "PBE0-D3(BJ)": 4.8, "r²SCAN-D4": -4.3, "LC-ωPBE-D3(BJ)": 6.4, "ωB97M-V in C-PCM": 17.7}, "energy_without_thermal_terms_by_ωB97M-V_kJ_per_mol": -76.2, "centre": "Ge6", "centre's_charge": 1.85, "centre's_neighbours": [{"atoms": "Ge6–N5", "group": "NH(Ge), which leaves", "length_ang": 1.804, "bond_order": 0.84, "charge": -1.08, "hydrogen_bonds_accepted": 0}, {"atoms": "Ge6–F7", "group": "F", "length_ang": 1.79, "bond_order": 0.57, "charge": -0.56, "hydrogen_bonds_accepted": 1, "angle_from_the_leaving_atom": 120}, {"atoms": "Ge6–F8", "group": "F", "length_ang": 1.765, "bond_order": 0.62, "charge": -0.57, "hydrogen_bonds_accepted": 0, "angle_from_the_leaving_atom": 128}, {"atoms": "Ge6–F9", "group": "F", "length_ang": 1.811, "bond_order": 0.54, "charge": -0.6, "hydrogen_bonds_accepted": 0, "angle_from_the_leaving_atom": 93}, {"atoms": "Ge6–O11", "group": "OH₂", "length_ang": 1.971, "bond_order": 0.45, "charge": -0.69, "hydrogen_bonds_accepted": 0, "angle_from_the_leaving_atom": 90}]}, {"point": "saddle 2", "what": "Between the two ends of its descents, H21 moves from F10 to N5, H22 moves from O11 to O14 and H26 moves from O14 to F10.", "unstable_mode_per_cm": "459i", "that_mode_mostly_changes": ["O11–H22", "O14–H22"], "free_energy_at_25_C_kJ_per_mol": {"ωB97M-V": 11.5, "PBE0-D3(BJ)": 11.6, "r²SCAN-D4": -0.2, "LC-ωPBE-D3(BJ)": 14.7, "ωB97M-V in C-PCM": 28.0}, "energy_without_thermal_terms_by_ωB97M-V_kJ_per_mol": -58.6, "centre": "Ge6", "centre's_charge": 1.85, "centre's_neighbours": [{"atoms": "Ge6–N5", "group": "NH(Ge), which leaves", "length_ang": 1.871, "bond_order": 0.72, "charge": -1.04, "hydrogen_bonds_accepted": 1}, {"atoms": "Ge6–F7", "group": "F", "length_ang": 1.844, "bond_order": 0.49, "charge": -0.61, "hydrogen_bonds_accepted": 0, "angle_from_the_leaving_atom": 91}, {"atoms": "Ge6–F8", "group": "F", "length_ang": 1.771, "bond_order": 0.63, "charge": -0.57, "hydrogen_bonds_accepted": 0, "angle_from_the_leaving_atom": 124}, {"atoms": "Ge6–F9", "group": "F", "length_ang": 1.817, "bond_order": 0.54, "charge": -0.62, "hydrogen_bonds_accepted": 0, "angle_from_the_leaving_atom": 92}, {"atoms": "Ge6–O11", "group": "OH", "length_ang": 1.829, "bond_order": 0.64, "charge": -0.74, "hydrogen_bonds_accepted": 1, "angle_from_the_leaving_atom": 119}], "other_changing_bonds": [{"atoms": "N5–H21", "length_ang": 1.531, "bond_order": 0.24}, {"atoms": "F10–H21", "length_ang": 1.017, "bond_order": 0.56}, {"atoms": "F10–H26", "length_ang": 1.71, "bond_order": 0.09}, {"atoms": "O11–H22", "length_ang": 1.219, "bond_order": 0.41}, {"atoms": "O14–H22", "length_ang": 1.2, "bond_order": 0.42}]}, {"point": "intermediate 2", "what": "an adduct", "molecules": "Ge₂H₆NO₄F₃ + F⁻ + 2 H₃O⁺ + H₂O", "free_energy_at_25_C_kJ_per_mol": {"ωB97M-V": -15.8, "PBE0-D3(BJ)": -19.9, "r²SCAN-D4": -27.4, "LC-ωPBE-D3(BJ)": -14.9, "ωB97M-V in C-PCM": 10.1}, "energy_without_thermal_terms_by_ωB97M-V_kJ_per_mol": -100.8, "centre": "Ge6", "centre's_charge": 1.88, "centre's_neighbours": [{"atoms": "Ge6–N5", "group": "NH₂(Ge), which leaves", "length_ang": 2.031, "bond_order": 0.49, "charge": -0.88, "hydrogen_bonds_accepted": 0}, {"atoms": "Ge6–F7", "group": "F", "length_ang": 1.797, "bond_order": 0.58, "charge": -0.6, "hydrogen_bonds_accepted": 0, "angle_from_the_leaving_atom": 176}, {"atoms": "Ge6–F8", "group": "F", "length_ang": 1.773, "bond_order": 0.6, "charge": -0.57, "hydrogen_bonds_accepted": 0, "angle_from_the_leaving_atom": 87}, {"atoms": "Ge6–F9", "group": "F", "length_ang": 1.768, "bond_order": 0.62, "charge": -0.57, "hydrogen_bonds_accepted": 0, "angle_from_the_leaving_atom": 87}, {"atoms": "Ge6–O12", "group": "OH", "length_ang": 1.797, "bond_order": 0.71, "charge": -0.8, "hydrogen_bonds_accepted": 2, "angle_from_the_leaving_atom": 90}]}, {"point": "saddle 3", "what": "Between the two ends of its descents, Ge6–F10 forms, H19 moves from O12 to O11 and H25 moves from F10 to O13.", "unstable_mode_per_cm": "62i", "that_mode_mostly_changes": ["Ge6–F10"], "free_energy_at_25_C_kJ_per_mol": {"ωB97M-V": -9.1, "PBE0-D3(BJ)": -2.6, "r²SCAN-D4": -15.5, "LC-ωPBE-D3(BJ)": -2.6, "ωB97M-V in C-PCM": -1.6}, "energy_without_thermal_terms_by_ωB97M-V_kJ_per_mol": -87.9, "centre": "Ge6", "centre's_charge": 1.86, "centre's_neighbours": [{"atoms": "Ge6–N5", "group": "NH₂(Ge), which leaves", "length_ang": 1.965, "bond_order": 0.57, "charge": -0.88, "hydrogen_bonds_accepted": 0}, {"atoms": "Ge6–F7", "group": "F", "length_ang": 1.821, "bond_order": 0.51, "charge": -0.6, "hydrogen_bonds_accepted": 0, "angle_from_the_leaving_atom": 86}, {"atoms": "Ge6–F8", "group": "F", "length_ang": 1.76, "bond_order": 0.62, "charge": -0.57, "hydrogen_bonds_accepted": 0, "angle_from_the_leaving_atom": 107}, {"atoms": "Ge6–F9", "group": "F", "length_ang": 1.808, "bond_order": 0.55, "charge": -0.61, "hydrogen_bonds_accepted": 0, "angle_from_the_leaving_atom": 88}, {"atoms": "Ge6–F10", "group": "FH", "length_ang": 2.987, "bond_order": 0.04, "charge": -0.58, "hydrogen_bonds_accepted": 1, "angle_from_the_leaving_atom": 65}, {"atoms": "Ge6–O11", "group": "OH", "length_ang": 1.793, "bond_order": 0.72, "charge": -0.78, "hydrogen_bonds_accepted": 1, "angle_from_the_leaving_atom": 139}], "other_changing_bonds": [{"atoms": "F10–H25", "length_ang": 1.048, "bond_order": 0.51}, {"atoms": "O11–H19", "length_ang": 1.479, "bond_order": 0.2}, {"atoms": "O12–H19", "length_ang": 1.039, "bond_order": 0.62}, {"atoms": "O13–H25", "length_ang": 1.339, "bond_order": 0.31}]}, {"point": "intermediate 3", "what": "an adduct", "molecules": "Ge₂H₇NO₄F₄ + H₃O⁺ + 2 H₂O", "free_energy_at_25_C_kJ_per_mol": {"ωB97M-V": -65.2, "PBE0-D3(BJ)": -52.3, "r²SCAN-D4": -69.8, "LC-ωPBE-D3(BJ)": -55.1, "ωB97M-V in C-PCM": -45.5}, "energy_without_thermal_terms_by_ωB97M-V_kJ_per_mol": -159.9, "centre": "Ge6", "centre's_charge": 1.85, "centre's_neighbours": [{"atoms": "Ge6–N5", "group": "NH₂(Ge), which leaves", "length_ang": 2.036, "bond_order": 0.47, "charge": -0.88, "hydrogen_bonds_accepted": 0}, {"atoms": "Ge6–F7", "group": "F", "length_ang": 1.804, "bond_order": 0.54, "charge": -0.62, "hydrogen_bonds_accepted": 0, "angle_from_the_leaving_atom": 89}, {"atoms": "Ge6–F8", "group": "F", "length_ang": 1.797, "bond_order": 0.57, "charge": -0.61, "hydrogen_bonds_accepted": 0, "angle_from_the_leaving_atom": 178}, {"atoms": "Ge6–F9", "group": "F", "length_ang": 1.849, "bond_order": 0.48, "charge": -0.58, "hydrogen_bonds_accepted": 1, "angle_from_the_leaving_atom": 87}, {"atoms": "Ge6–F10", "group": "F", "length_ang": 1.804, "bond_order": 0.55, "charge": -0.61, "hydrogen_bonds_accepted": 0, "angle_from_the_leaving_atom": 88}, {"atoms": "Ge6–O11", "group": "OH₂", "length_ang": 1.954, "bond_order": 0.44, "charge": -0.68, "hydrogen_bonds_accepted": 0, "angle_from_the_leaving_atom": 88}]}, {"point": "held point 1", "what": "No clearly lower saddle was found for this part, in which Ge6–N5 breaks. So B3LYP-D4 held that bond at a series of lengths, and relaxed each structure from its neighbour, starting from an arrangement that the learned potential had searched for. This is that scan's highest point.", "scan's_lengths_ang": [2.04, 2.07, 2.21, 2.36, 2.52, 2.69, 2.85, 3.02, 3.18, 3.34, 3.51], "scan's_B3LYP-D4_energies_above_a_minimum_with_the_bond_whole_kJ_per_mol": [3.3, 3.1, 8.7, 20.5, 33.7, 45.3, 54.7, 62.0, 67.5, 71.6, 73.3], "free_energy_at_25_C_kJ_per_mol": {"ωB97M-V": -14.3, "PBE0-D3(BJ)": -8.9, "r²SCAN-D4": -22.6, "LC-ωPBE-D3(BJ)": -6.9, "ωB97M-V in C-PCM": -7.8}, "energy_without_thermal_terms_by_ωB97M-V_kJ_per_mol": -91.4, "centre": "Ge6", "centre's_charge": 1.94, "centre's_neighbours": [{"atoms": "Ge6–N5", "group": "NH₂(Ge), which leaves", "length_ang": 3.509, "bond_order": 0, "charge": -0.97, "hydrogen_bonds_accepted": 0}, {"atoms": "Ge6–F7", "group": "F", "length_ang": 1.811, "bond_order": 0.54, "charge": -0.58, "hydrogen_bonds_accepted": 1, "angle_from_the_leaving_atom": 100}, {"atoms": "Ge6–F8", "group": "F", "length_ang": 1.752, "bond_order": 0.63, "charge": -0.57, "hydrogen_bonds_accepted": 0, "angle_from_the_leaving_atom": 165}, {"atoms": "Ge6–F9", "group": "F", "length_ang": 1.785, "bond_order": 0.58, "charge": -0.6, "hydrogen_bonds_accepted": 0, "angle_from_the_leaving_atom": 70}, {"atoms": "Ge6–F10", "group": "F", "length_ang": 1.765, "bond_order": 0.62, "charge": -0.57, "hydrogen_bonds_accepted": 0, "angle_from_the_leaving_atom": 66}, {"atoms": "Ge6–O11", "group": "OH₂", "length_ang": 1.857, "bond_order": 0.57, "charge": -0.68, "hydrogen_bonds_accepted": 0, "angle_from_the_leaving_atom": 75}]}, {"point": "the products' complex", "molecules": "GeHOF₄⁻ + GeH₆NO₃⁺ + H₃O⁺ + 2 H₂O", "free_energy_at_25_C_kJ_per_mol": {"ωB97M-V": -65.7, "PBE0-D3(BJ)": -60.9, "r²SCAN-D4": -74.1, "LC-ωPBE-D3(BJ)": -59.1, "ωB97M-V in C-PCM": -55.9}, "energy_without_thermal_terms_by_ωB97M-V_kJ_per_mol": -152.7, "centre": "Ge6", "centre's_charge": 1.91, "centre's_neighbours": [{"atoms": "Ge6–N5", "group": "NH₃(Ge), which leaves", "length_ang": 3.957, "bond_order": 0, "charge": -0.76, "hydrogen_bonds_accepted": 0}, {"atoms": "Ge6–F7", "group": "F", "length_ang": 1.833, "bond_order": 0.51, "charge": -0.6, "hydrogen_bonds_accepted": 1}, {"atoms": "Ge6–F8", "group": "F", "length_ang": 1.766, "bond_order": 0.62, "charge": -0.58, "hydrogen_bonds_accepted": 0}, {"atoms": "Ge6–F9", "group": "F", "length_ang": 1.836, "bond_order": 0.51, "charge": -0.59, "hydrogen_bonds_accepted": 1}, {"atoms": "Ge6–F10", "group": "F", "length_ang": 1.77, "bond_order": 0.61, "charge": -0.58, "hydrogen_bonds_accepted": 0}, {"atoms": "Ge6–O11", "group": "OH", "length_ang": 1.774, "bond_order": 0.76, "charge": -0.83, "hydrogen_bonds_accepted": 1}]}], "barrier": {"at_25_C_kJ_per_mol": {"ωB97M-V": 50.9, "PBE0-D3(BJ)": 43.3, "r²SCAN-D4": 47.2, "LC-ωPBE-D3(BJ)": 48.1, "ωB97M-V in C-PCM": 42.9}, "range_over_the_methods_kJ_per_mol": 8.0, "that_range_as_percent_of_ωB97M-V's_barrier": 16, "by_ωB97M-V_it_runs": "from intermediate 3 to held point 1", "its_parts_by_ωB97M-V_kJ_per_mol": {"energy_in_a_vacuum": 2.7, "the_continuum": 65.8, "zero_point_energy": -13.9, "thermal_enthalpy": 0.9, "minus_T_times_entropy": -4.6}, "the_same_rise_by_the_structures'_B3LYP-D4_kJ_per_mol": 55.6}, "rates": [{"celsius": 25, "barrier_by_ωB97M-V_kJ_per_mol": 50.9, "log10_of_the_rate_per_second_with_1_mol_per_L_of_etchant_with_its_parts_together": {"ωB97M-V": 3.9, "PBE0-D3(BJ)": 5.2, "r²SCAN-D4": 4.5, "LC-ωPBE-D3(BJ)": 4.4, "ωB97M-V in C-PCM": 5.3}}, {"celsius": 80, "barrier_by_ωB97M-V_kJ_per_mol": 50.5, "log10_of_the_rate_per_second_with_1_mol_per_L_of_etchant_with_its_parts_together": {"ωB97M-V": 5.4, "PBE0-D3(BJ)": 6.5, "r²SCAN-D4": 5.9, "LC-ωPBE-D3(BJ)": 5.8, "ωB97M-V in C-PCM": 4.9}}], "another_path": {"mechanism": "associative: the centre takes a new group, and the bond breaks afterwards", "points": ["the reactants' complex", {"point": "saddle 4", "what": "Between the two ends of its descents, Ge6–F10 forms and H27 moves from F10 to O14.", "unstable_mode_per_cm": "45i", "that_mode_mostly_changes": ["Ge6–F10"], "free_energy_at_25_C_kJ_per_mol": {"ωB97M-V": 31.5, "PBE0-D3(BJ)": 29.2, "r²SCAN-D4": 31.5, "LC-ωPBE-D3(BJ)": 36.5, "ωB97M-V in C-PCM": 40.0}, "energy_without_thermal_terms_by_ωB97M-V_kJ_per_mol": -47.1, "centre": "Ge6", "centre's_charge": 1.94, "centre's_neighbours": [{"atoms": "Ge6–N5", "group": "NH(Ge), which leaves", "length_ang": 1.77, "bond_order": 0.92, "charge": -1.09, "hydrogen_bonds_accepted": 0}, {"atoms": "Ge6–F7", "group": "F", "length_ang": 1.736, "bond_order": 0.67, "charge": -0.55, "hydrogen_bonds_accepted": 0, "angle_from_the_leaving_atom": 113}, {"atoms": "Ge6–F8", "group": "F", "length_ang": 1.736, "bond_order": 0.67, "charge": -0.55, "hydrogen_bonds_accepted": 0, "angle_from_the_leaving_atom": 114}, {"atoms": "Ge6–F9", "group": "F", "length_ang": 1.752, "bond_order": 0.63, "charge": -0.54, "hydrogen_bonds_accepted": 1, "angle_from_the_leaving_atom": 118}, {"atoms": "Ge6–F10", "group": "FH", "length_ang": 3.288, "bond_order": 0, "charge": -0.58, "hydrogen_bonds_accepted": 1, "angle_from_the_leaving_atom": 60}], "other_changing_bonds": [{"atoms": "F10–H27", "length_ang": 1.026, "bond_order": 0.54}, {"atoms": "O14–H27", "length_ang": 1.387, "bond_order": 0.28}]}, {"point": "intermediate 4", "what": "an adduct", "molecules": "Ge₂H₄NO₃F₄⁻ + 2 H₃O⁺ + 2 H₂O", "free_energy_at_25_C_kJ_per_mol": {"ωB97M-V": -10.0, "PBE0-D3(BJ)": -4.8, "r²SCAN-D4": -14.3, "LC-ωPBE-D3(BJ)": -1.1, "ωB97M-V in C-PCM": 13.8}, "energy_without_thermal_terms_by_ωB97M-V_kJ_per_mol": -104.0, "centre": "Ge6", "centre's_charge": 1.87, "centre's_neighbours": [{"atoms": "Ge6–N5", "group": "NH(Ge), which leaves", "length_ang": 1.81, "bond_order": 0.82, "charge": -1.08, "hydrogen_bonds_accepted": 0}, {"atoms": "Ge6–F7", "group": "F", "length_ang": 1.816, "bond_order": 0.53, "charge": -0.62, "hydrogen_bonds_accepted": 0, "angle_from_the_leaving_atom": 93}, {"atoms": "Ge6–F8", "group": "F", "length_ang": 1.767, "bond_order": 0.62, "charge": -0.58, "hydrogen_bonds_accepted": 0, "angle_from_the_leaving_atom": 123}, {"atoms": "Ge6–F9", "group": "F", "length_ang": 1.791, "bond_order": 0.57, "charge": -0.56, "hydrogen_bonds_accepted": 1, "angle_from_the_leaving_atom": 126}, {"atoms": "Ge6–F10", "group": "F", "length_ang": 1.875, "bond_order": 0.46, "charge": -0.59, "hydrogen_bonds_accepted": 1, "angle_from_the_leaving_atom": 90}]}, {"point": "saddle 5", "what": "Between the two ends of its descents, H27 moves from O14 to N5.", "unstable_mode_per_cm": "949i", "that_mode_mostly_changes": ["N5–H27", "O14–H27"], "free_energy_at_25_C_kJ_per_mol": {"ωB97M-V": -5.8, "PBE0-D3(BJ)": -7.0, "r²SCAN-D4": -18.3, "LC-ωPBE-D3(BJ)": 0.6, "ωB97M-V in C-PCM": 19.6}, "energy_without_thermal_terms_by_ωB97M-V_kJ_per_mol": -88.1, "centre": "Ge6", "centre's_charge": 1.9, "centre's_neighbours": [{"atoms": "Ge6–N5", "group": "NH₂(Ge), which leaves", "length_ang": 1.888, "bond_order": 0.69, "charge": -0.98, "hydrogen_bonds_accepted": 0}, {"atoms": "Ge6–F7", "group": "F", "length_ang": 1.76, "bond_order": 0.64, "charge": -0.56, "hydrogen_bonds_accepted": 0, "angle_from_the_leaving_atom": 123}, {"atoms": "Ge6–F8", "group": "F", "length_ang": 1.802, "bond_order": 0.56, "charge": -0.61, "hydrogen_bonds_accepted": 0, "angle_from_the_leaving_atom": 92}, {"atoms": "Ge6–F9", "group": "F", "length_ang": 1.858, "bond_order": 0.47, "charge": -0.58, "hydrogen_bonds_accepted": 1, "angle_from_the_leaving_atom": 91}, {"atoms": "Ge6–F10", "group": "F", "length_ang": 1.773, "bond_order": 0.61, "charge": -0.56, "hydrogen_bonds_accepted": 1, "angle_from_the_leaving_atom": 120}], "other_changing_bonds": [{"atoms": "N5–H27", "length_ang": 1.285, "bond_order": 0.43}, {"atoms": "O14–H27", "length_ang": 1.238, "bond_order": 0.4}]}, {"point": "intermediate 5", "what": "an adduct", "molecules": "Ge₂H₅NO₃F₄ + H₃O⁺ + 3 H₂O", "free_energy_at_25_C_kJ_per_mol": {"ωB97M-V": -25.9, "PBE0-D3(BJ)": -23.3, "r²SCAN-D4": -32.3, "LC-ωPBE-D3(BJ)": -17.2, "ωB97M-V in C-PCM": -7.8}, "energy_without_thermal_terms_by_ωB97M-V_kJ_per_mol": -119.2, "centre": "Ge6", "centre's_charge": 1.92, "centre's_neighbours": [{"atoms": "Ge6–N5", "group": "NH₂(Ge), which leaves", "length_ang": 1.934, "bond_order": 0.6, "charge": -0.9, "hydrogen_bonds_accepted": 0}, {"atoms": "Ge6–F7", "group": "F", "length_ang": 1.796, "bond_order": 0.57, "charge": -0.6, "hydrogen_bonds_accepted": 0, "angle_from_the_leaving_atom": 90}, {"atoms": "Ge6–F8", "group": "F", "length_ang": 1.758, "bond_order": 0.65, "charge": -0.56, "hydrogen_bonds_accepted": 0, "angle_from_the_leaving_atom": 122}, {"atoms": "Ge6–F9", "group": "F", "length_ang": 1.771, "bond_order": 0.61, "charge": -0.55, "hydrogen_bonds_accepted": 1, "angle_from_the_leaving_atom": 118}, {"atoms": "Ge6–F10", "group": "F", "length_ang": 1.822, "bond_order": 0.52, "charge": -0.59, "hydrogen_bonds_accepted": 0, "angle_from_the_leaving_atom": 89}]}, {"point": "saddle 6", "what": "Between the two ends of its descents, Ge6–O11 forms.", "unstable_mode_per_cm": "64i", "that_mode_mostly_changes": ["Ge6–O11"], "free_energy_at_25_C_kJ_per_mol": {"ωB97M-V": -27.0, "PBE0-D3(BJ)": -20.7, "r²SCAN-D4": -31.0, "LC-ωPBE-D3(BJ)": -20.7, "ωB97M-V in C-PCM": -18.4}, "energy_without_thermal_terms_by_ωB97M-V_kJ_per_mol": -109.5, "note": "By ωB97M-V, with the thermal terms, it lies under a neighbouring minimum, and so is no barrier from that side.", "centre": "Ge6", "centre's_charge": 1.91, "centre's_neighbours": [{"atoms": "Ge6–N5", "group": "NH₂(Ge), which leaves", "length_ang": 1.954, "bond_order": 0.57, "charge": -0.88, "hydrogen_bonds_accepted": 0}, {"atoms": "Ge6–F7", "group": "F", "length_ang": 1.822, "bond_order": 0.52, "charge": -0.59, "hydrogen_bonds_accepted": 0, "angle_from_the_leaving_atom": 86}, {"atoms": "Ge6–F8", "group": "F", "length_ang": 1.795, "bond_order": 0.57, "charge": -0.6, "hydrogen_bonds_accepted": 0, "angle_from_the_leaving_atom": 88}, {"atoms": "Ge6–F9", "group": "F", "length_ang": 1.753, "bond_order": 0.64, "charge": -0.57, "hydrogen_bonds_accepted": 0, "angle_from_the_leaving_atom": 112}, {"atoms": "Ge6–F10", "group": "F", "length_ang": 1.761, "bond_order": 0.64, "charge": -0.56, "hydrogen_bonds_accepted": 0, "angle_from_the_leaving_atom": 136}, {"atoms": "Ge6–O11", "group": "OH₂", "length_ang": 3.189, "bond_order": 0, "charge": -0.72, "hydrogen_bonds_accepted": 2, "angle_from_the_leaving_atom": 63}]}, "intermediate 3", "held point 1", "the products' complex"], "barrier_at_25_C_kJ_per_mol": {"ωB97M-V": 50.9, "PBE0-D3(BJ)": 43.3, "r²SCAN-D4": 47.2, "LC-ωPBE-D3(BJ)": 48.1, "ωB97M-V in C-PCM": 42.9}}, "other_minima": [{"point": "intermediate 6", "what": "an adduct", "molecules": "Ge₂H₆NO₄F₄⁻ + 2 H₃O⁺ + H₂O", "free_energy_at_25_C_kJ_per_mol": {"ωB97M-V": -54.0, "PBE0-D3(BJ)": -42.7, "r²SCAN-D4": -65.3, "LC-ωPBE-D3(BJ)": -45.1, "ωB97M-V in C-PCM": -33.9}, "energy_without_thermal_terms_by_ωB97M-V_kJ_per_mol": -140.4, "centre": "Ge6", "centre's_charge": 1.82, "centre's_neighbours": [{"atoms": "Ge6–N5", "group": "NH₂(Ge), which leaves", "length_ang": 2.044, "bond_order": 0.47, "charge": -0.87, "hydrogen_bonds_accepted": 0}, {"atoms": "Ge6–F7", "group": "F", "length_ang": 1.856, "bond_order": 0.46, "charge": -0.58, "hydrogen_bonds_accepted": 1, "angle_from_the_leaving_atom": 86}, {"atoms": "Ge6–F8", "group": "F", "length_ang": 1.811, "bond_order": 0.53, "charge": -0.62, "hydrogen_bonds_accepted": 0, "angle_from_the_leaving_atom": 88}, {"atoms": "Ge6–F9", "group": "F", "length_ang": 1.81, "bond_order": 0.54, "charge": -0.62, "hydrogen_bonds_accepted": 0, "angle_from_the_leaving_atom": 89}, {"atoms": "Ge6–F10", "group": "F", "length_ang": 1.877, "bond_order": 0.44, "charge": -0.57, "hydrogen_bonds_accepted": 1, "angle_from_the_leaving_atom": 87}, {"atoms": "Ge6–O11", "group": "OH", "length_ang": 1.851, "bond_order": 0.61, "charge": -0.79, "hydrogen_bonds_accepted": 1, "angle_from_the_leaving_atom": 176}], "imaginary_modes_counted_as_real_per_cm": ["55i"]}], "net_reaction": {"about": "That bond's reaction with the neutral reagent, between separate molecules in the continuum with no explicit water, each at 1 mol/L but for water, which is pure. Against eight measured equilibria, ωB97M-V's net reactions are 28 kJ/mol (109%) too favourable for the four in which HF replaces a borate's OH, and 6 (47%) off on average for the rest. Against the NBS tables (Wagman et al., J. Phys. Chem. Ref. Data 11, Suppl. 2, 1982), ωB97M-V in SMD hydrates a lone HF 14 kJ/mol (43%) too weakly, and a water 4 kJ/mol (16%) too strongly, which by itself makes the side with HF too high.", "smiles": "F + [OH][Ge]([OH])([OH])[NH][Ge]([F])([F])[F] >> [F][Ge]([F])([F])[F] + [NH2][Ge]([OH])([OH])[OH]", "free_energy_at_25_C_kJ_per_mol": {"ωB97M-V": -1.8, "PBE0-D3(BJ)": 0.1, "r²SCAN-D4": -7.6, "LC-ωPBE-D3(BJ)": 2.3, "CCSD(T)": 1.5, "ωB97M-V in C-PCM": 1.9}, "energy_without_thermal_terms_by_ωB97M-V_kJ_per_mol": 5.2}, "other_saddles_or_held_points": {"about": "These are the structures' own B3LYP-D4 energies, with no thermal terms, above the reactants' complex. None is on the paths above.", "list": [{"between": ["intermediate 6", "intermediate 3"], "is_a_saddle": true, "energy_kJ_per_mol": -68.1, "changing_bonds_ang": ["O–H 1.23", "O–H 1.19"]}, {"between": ["intermediate 2", "an adduct"], "is_a_saddle": true, "energy_kJ_per_mol": -26.1, "changing_bonds_ang": ["O–H 1.19", "O–H 1.23"]}, {"between": ["intermediate 6", "intermediate 2"], "is_a_saddle": true, "energy_kJ_per_mol": -23.8, "changing_bonds_ang": ["Ge–F 2.93", "F–H 1.01", "O–H 1.10", "O–H 1.43", "O–H 1.36"]}, {"between": ["intermediate 1", "an adduct"], "is_a_saddle": true, "energy_kJ_per_mol": -15.3, "changing_bonds_ang": ["N–H 1.38", "F–H 1.09"]}, {"between": ["the products' complex", "intermediate 6"], "is_a_saddle": true, "energy_kJ_per_mol": -12.7, "changing_bonds_ang": ["N–Ge 3.31"]}, {"between": ["intermediate 3", "an adduct"], "is_a_saddle": true, "energy_kJ_per_mol": -11.3, "changing_bonds_ang": ["Ge–F 2.95"]}]}, "starts_in_the_search": 9090, "doubts": ["Some of these results are doubtful; see the notes after them."], "series": ["MF₃–NHM(OH)₃, in which what changes is the element M", "GeF₃–NHGe(OH)₃ with each etchant"], "structures_ang": {"the separate cluster": ["O 1.039 1.197 2.059", "Ge 0.008 0.064 1.167", "O 0.820 -1.444 0.696", "O -1.320 -0.127 2.325", "N -0.553 0.661 -0.472", "Ge -0.127 0.010 -2.067", "F 1.577 -0.070 -2.419", "F -0.810 0.944 -3.364", "F -0.643 -1.625 -2.378", "H 1.825 1.457 1.552", "H 1.351 -1.845 1.404", "H -2.018 -0.716 1.994", "H -1.149 1.492 -0.496"], "the reactants' complex": ["O 1.876 2.497 2.158", "Ge 1.235 1.316 1.006", "O 2.109 1.283 -0.545", "O 1.505 -0.270 1.778", "N -0.544 1.480 0.652", "Ge -1.955 1.340 1.712", "F -1.615 1.634 3.388", "F -3.270 2.394 1.289", "F -2.740 -0.228 1.734", "F -1.365 1.540 -2.070", "O 0.882 -2.246 0.204", "O 1.664 -1.041 -1.928", "O -1.688 -2.151 -0.108", "O -1.027 -0.804 -2.457", "H 1.671 3.415 1.912", "H 2.083 2.128 -1.025", "H 2.366 -0.355 2.223", "H -0.794 1.556 -0.349", "H -1.372 -1.294 -1.674", "H 1.238 -1.866 -0.679", "H 1.126 -1.547 0.897", "H -0.134 -2.254 0.130", "H 2.404 -1.364 -2.465", "H 1.932 -0.167 -1.552", "H -2.166 -2.995 -0.121", "H -2.135 -1.594 0.557", "H -1.234 0.529 -2.250", "H -0.050 -0.934 -2.416"], "saddle 1": ["O -2.317 1.345 -0.613", "Ge -1.768 1.198 1.075", "O -0.326 2.236 1.237", "O -3.023 1.592 2.254", "N -1.206 -0.507 1.377", "Ge -1.060 -1.841 0.214", "F 0.004 -1.646 -1.153", "F -2.565 -2.214 -0.574", "F -0.534 -3.316 0.961", "F 1.612 1.082 -2.150", "O 2.015 -1.141 1.349", "O -0.691 1.047 -2.748", "O 2.694 -2.751 -0.708", "O 1.911 1.183 0.402", "H -3.231 1.046 -0.759", "H -0.483 3.187 1.110", "H -3.266 2.534 2.253", "H -1.286 1.159 -1.960", "H 2.649 -1.208 2.080", "H 2.330 -1.777 0.651", "H -0.643 -0.645 2.221", "H 1.823 1.120 -0.596", "H -0.897 1.782 -3.348", "H 0.585 1.077 -2.411", "H 1.863 -2.684 -1.206", "H 1.070 1.628 0.740", "H 1.959 0.210 0.801", "H 2.781 -3.694 -0.497"], "intermediate 1": ["O -2.655 0.654 0.796", "Ge -1.436 -0.463 1.488", "O -2.341 -1.512 2.589", "O -0.189 0.447 2.402", "N -0.632 -1.181 0.038", "Ge 0.931 -2.082 0.013", "F 2.482 -1.196 0.143", "F 1.181 -3.802 -0.291", "F 0.920 -2.368 1.801", "F 0.631 2.214 -0.958", "O 1.030 -1.879 -1.945", "O -1.766 2.455 -0.816", "O 1.184 0.461 -2.869", "O 1.778 1.319 1.002", "H -3.294 1.000 1.441", "H -1.765 -2.084 3.124", "H -0.486 0.840 3.240", "H -0.708 2.339 -0.881", "H 1.123 -0.907 -2.322", "H 2.073 0.664 -3.199", "H -1.024 -0.903 -0.862", "H 1.303 1.722 0.159", "H -2.149 2.303 -1.699", "H -2.146 1.748 -0.183", "H 1.693 -2.438 -2.385", "H 2.232 0.495 0.708", "H 1.031 1.018 1.631", "H 1.000 1.135 -2.166"], "saddle 2": ["O -3.477 -0.534 -0.713", "Ge -1.877 -1.092 -1.221", "O -1.077 -2.053 0.071", "O -2.278 -2.118 -2.605", "N -0.620 0.190 -1.672", "Ge -0.489 1.765 -0.670", "F -1.510 1.028 0.677", "F -1.656 3.094 -0.765", "F 0.520 2.569 -1.948", "F 1.708 -0.840 -1.759", "O 0.904 1.954 0.501", "O 0.580 0.666 2.852", "O 0.940 -1.468 1.477", "O 2.977 1.018 -0.313", "H -3.389 0.137 -0.014", "H -1.664 -2.693 0.509", "H -1.500 -2.560 -2.985", "H -0.701 0.424 -2.668", "H 1.255 0.828 3.533", "H 1.132 -2.237 2.045", "H 0.768 -0.456 -1.699", "H 1.972 1.510 0.120", "H 0.721 1.567 1.400", "H -0.278 0.733 3.304", "H 0.096 -1.682 0.911", "H 2.669 0.254 -0.863", "H 3.502 0.646 0.418", "H 0.772 -0.652 2.077"], "intermediate 2": ["O 2.150 -2.625 1.485", "Ge 1.474 -1.156 0.799", "O 1.945 -1.103 -0.906", "O 1.982 0.376 1.538", "N -0.409 -1.085 1.068", "Ge -1.719 -1.748 -0.335", "F -2.860 -2.460 -1.528", "F -0.515 -2.992 -0.717", "F -2.847 -2.065 0.990", "F 1.172 2.842 -1.512", "O 0.549 0.683 -2.280", "O -1.729 -0.126 -1.108", "O -1.854 1.937 0.795", "O 0.626 2.577 0.848", "H 1.896 -2.778 2.412", "H 1.966 -1.976 -1.337", "H 2.945 0.519 1.527", "H -0.665 -0.120 1.321", "H -0.375 2.336 0.855", "H 0.838 1.692 -1.941", "H 1.174 0.026 -1.860", "H -0.604 -1.642 1.912", "H -2.396 -0.089 -1.818", "H -0.336 0.454 -1.879", "H -2.452 2.687 0.647", "H -1.976 1.332 0.031", "H 0.885 2.733 -0.156", "H 1.134 1.771 1.153"], "saddle 3": ["O -2.973 0.198 -1.605", "Ge -1.580 -0.818 -1.965", "O -1.233 -2.033 -0.718", "O -1.780 -1.494 -3.579", "N 0.013 0.228 -2.132", "Ge 0.290 1.708 -0.869", "F -0.814 0.788 0.250", "F -0.919 2.935 -1.229", "F 1.512 2.373 -2.023", "F 2.298 -0.497 -0.709", "O 1.313 2.120 0.545", "O 1.000 1.577 2.983", "O 1.096 -2.003 0.696", "O 0.429 -0.900 3.163", "H -2.906 0.607 -0.724", "H -1.569 -2.918 -0.945", "H -2.641 -1.925 -3.710", "H 0.074 0.603 -3.090", "H 1.109 1.804 1.976", "H 0.228 -2.074 0.230", "H 0.841 -0.383 -2.014", "H 2.146 2.558 0.303", "H 0.268 2.113 3.341", "H 0.747 0.580 3.080", "H 1.805 -1.151 -0.055", "H -0.521 -1.049 3.310", "H 0.877 -1.330 3.911", "H 0.890 -1.615 1.579"], "intermediate 3": ["O 3.503 1.464 -0.746", "Ge 1.853 0.839 -0.660", "O 1.517 0.434 -2.328", "O 0.749 2.036 0.079", "N 1.801 -0.662 0.508", "Ge 0.192 -1.891 0.725", "F 0.599 -2.630 -0.870", "F -1.258 -2.930 0.948", "F -0.209 -0.959 2.271", "F 1.254 -3.018 1.651", "O -0.879 -0.571 -0.240", "O -0.960 -0.683 -2.838", "O -2.913 0.798 0.864", "O -0.749 1.548 2.104", "H 3.841 1.765 0.114", "H 0.629 0.049 -2.515", "H 0.995 2.959 -0.105", "H 2.048 -0.326 1.449", "H -0.980 -1.543 -3.288", "H -3.393 1.391 0.262", "H 2.579 -1.275 0.231", "H -1.696 -0.168 0.161", "H -1.018 -0.704 -1.227", "H -1.617 -0.129 -3.290", "H -1.671 1.436 1.702", "H -0.141 1.813 1.325", "H -0.481 0.606 2.320", "H -3.592 0.349 1.396"], "held point 1": ["O 0.371 4.012 0.534", "Ge 0.428 2.251 0.301", "O 1.699 1.794 -0.879", "O -1.155 1.906 -0.483", "N 0.657 1.079 1.654", "Ge -1.817 -1.388 1.331", "F -0.850 -2.696 0.534", "F -3.265 -2.365 1.467", "F -2.534 0.098 2.012", "F -0.808 -1.575 2.767", "O -1.800 -0.519 -0.310", "O 1.880 -2.140 0.571", "O 1.839 -0.719 -1.525", "O -0.552 -1.444 -2.392", "H 1.081 4.336 1.112", "H 1.777 2.404 -1.632", "H -1.816 2.616 -0.417", "H 0.062 1.256 2.464", "H 0.952 -2.449 0.636", "H 1.798 0.269 -1.291", "H 1.628 0.985 1.956", "H -1.630 0.504 -0.348", "H -1.325 -0.954 -1.096", "H 0.956 -0.968 -1.938", "H -0.613 -2.402 -2.547", "H 2.019 -1.601 1.366", "H -0.881 -1.023 -3.205", "H 1.899 -1.267 -0.641"], "the products' complex": ["O -1.239 -2.092 -0.283", "Ge 0.194 -2.370 0.662", "O 1.486 -1.248 0.190", "O 0.575 -4.079 0.545", "N -0.200 -1.941 2.511", "Ge -1.304 1.571 1.059", "F -1.817 0.329 2.306", "F -2.433 2.721 1.779", "F -0.722 2.890 -0.078", "F 0.328 1.503 1.743", "O -1.846 0.504 -0.251", "O 1.504 0.450 -1.816", "O -0.891 0.822 -2.794", "O 1.879 2.744 -0.829", "H -1.515 -1.131 -0.263", "H 2.367 -1.445 0.553", "H 1.417 -4.324 0.966", "H -0.708 -2.709 2.970", "H 0.584 0.522 -2.231", "H 0.657 -1.762 3.051", "H -0.797 -1.087 2.552", "H -1.561 0.795 -1.151", "H 1.713 1.391 -1.416", "H 1.465 -0.212 -1.059", "H -1.257 0.140 -3.382", "H 0.966 2.958 -0.536", "H 2.101 3.403 -1.506", "H -0.946 1.655 -3.292"], "saddle 4": ["O 2.135 2.513 2.123", "Ge 1.371 1.311 1.074", "O 2.293 1.294 -0.443", "O 1.312 -0.286 1.888", "N -0.339 1.623 0.535", "Ge -1.881 1.438 1.384", "F -1.697 1.417 3.110", "F -3.045 2.680 1.038", "F -2.816 -0.011 1.076", "F -1.838 1.574 -1.902", "O 0.774 -2.188 0.169", "O 1.572 -0.905 -1.910", "O -1.768 -2.225 -0.285", "O -1.122 -0.654 -2.492", "H 1.762 2.531 3.021", "H 3.247 1.439 -0.319", "H 2.078 -0.468 2.459", "H -0.470 1.833 -0.461", "H -1.453 -1.269 -1.798", "H 1.139 -1.756 -0.686", "H 0.965 -1.524 0.908", "H -0.238 -2.246 0.053", "H 2.254 -1.275 -2.493", "H 1.947 -0.083 -1.510", "H -2.242 -3.072 -0.269", "H -2.261 -1.618 0.298", "H -1.538 0.627 -2.158", "H -0.140 -0.703 -2.409"], "intermediate 4": ["O 1.845 2.460 2.340", "Ge 1.333 1.354 1.054", "O 2.474 1.303 -0.327", "O 1.285 -0.242 1.879", "N -0.230 1.646 0.204", "Ge -1.923 1.388 0.791", "F -1.447 1.501 2.540", "F -3.093 2.699 0.978", "F -2.681 -0.198 1.130", "F -2.513 1.186 -0.977", "O 0.941 -2.152 0.179", "O 1.373 -0.651 -1.919", "O -1.633 -2.340 -0.214", "O -1.227 -0.711 -2.194", "H 1.881 3.386 2.048", "H 3.405 1.199 -0.069", "H 1.960 -0.359 2.568", "H -0.132 1.676 -0.811", "H -1.433 -1.447 -1.521", "H 1.188 -1.664 -0.677", "H 1.087 -1.469 0.925", "H -0.055 -2.320 0.113", "H 1.898 -0.959 -2.675", "H 1.864 0.105 -1.510", "H -2.116 -3.181 -0.258", "H -2.130 -1.745 0.387", "H -1.700 0.098 -1.837", "H -0.223 -0.565 -2.144"], "saddle 5": ["O 0.615 1.726 -2.802", "Ge -0.149 1.550 -1.223", "O -1.372 2.801 -0.990", "O 1.025 1.656 0.121", "N -0.830 -0.210 -1.253", "Ge -2.411 -0.702 -0.344", "F -3.996 -0.085 -0.796", "F -2.629 -2.148 -1.399", "F -2.247 0.742 0.813", "F -2.311 -1.752 1.081", "O 3.112 0.042 -0.493", "O -0.036 0.734 2.274", "O 0.269 -1.815 2.167", "O 1.036 -1.698 -0.436", "H 1.067 2.579 -2.917", "H -1.953 2.592 -0.237", "H 0.491 1.118 1.479", "H -0.941 -0.504 -2.233", "H -0.655 -2.114 2.066", "H 1.862 -1.146 -0.484", "H 1.854 1.141 -0.077", "H 3.550 0.211 -1.343", "H -0.978 0.788 1.965", "H 3.828 -0.082 0.151", "H 0.165 -0.271 2.315", "H 0.655 -2.331 2.893", "H 0.112 -0.975 -0.828", "H 0.867 -1.847 0.529"], "intermediate 5": ["O -0.709 2.582 1.061", "Ge 0.580 1.448 1.381", "O 1.699 1.437 -0.009", "O 1.275 1.937 2.918", "N -0.166 -0.326 1.544", "Ge 1.028 -1.847 1.521", "F -0.372 -2.961 1.371", "F 1.545 -2.656 2.994", "F 1.647 -2.378 -0.052", "F 2.442 -0.707 1.671", "O -1.835 1.792 -1.300", "O -2.012 -0.761 -0.532", "O 0.424 1.035 -2.262", "O 0.058 -1.523 -2.215", "H -1.178 2.393 0.208", "H 2.437 0.814 0.126", "H 2.005 1.364 3.209", "H -0.891 -0.477 0.789", "H 0.699 -1.956 -1.618", "H -0.694 -0.363 2.430", "H -2.163 0.889 -1.054", "H -2.535 2.232 -1.808", "H -2.749 -1.368 -0.363", "H -1.436 -1.199 -1.198", "H -0.495 1.403 -1.995", "H 1.008 1.206 -1.455", "H 0.317 0.020 -2.316", "H 0.070 -2.027 -3.045"], "saddle 6": ["O -2.203 -0.687 -1.056", "Ge -1.256 -1.240 0.327", "O -1.752 -2.878 0.732", "O -1.382 -0.036 1.616", "N 0.513 -1.243 -0.414", "Ge 1.941 -2.063 0.639", "F 0.822 -1.867 2.063", "F 2.989 -1.984 -0.816", "F 1.822 -3.812 0.649", "F 3.266 -1.481 1.641", "O 2.040 1.102 0.265", "O 0.184 2.550 -0.916", "O -0.777 1.019 -2.713", "O -1.661 2.592 0.836", "H -3.144 -0.535 -0.868", "H -1.322 -3.222 1.534", "H -0.799 -0.233 2.370", "H 0.819 -0.262 -0.538", "H 2.950 1.220 -0.052", "H -1.392 0.423 -2.226", "H 0.501 -1.665 -1.355", "H 2.069 1.308 1.214", "H 0.946 2.047 -0.487", "H -0.557 2.622 -0.197", "H -0.194 1.953 -1.672", "H -1.599 1.686 1.220", "H -1.503 3.203 1.572", "H -1.321 1.484 -3.368"], "intermediate 6": ["O -3.041 -0.204 -1.009", "Ge -1.641 -1.072 -1.632", "O -1.009 -2.277 -0.465", "O -2.091 -1.833 -3.157", "N -0.177 0.053 -2.042", "Ge 0.365 1.469 -0.671", "F -0.764 0.581 0.504", "F -1.027 2.467 -1.262", "F 1.495 2.185 -1.890", "F 1.729 0.291 -0.149", "O 0.826 2.660 0.669", "O 1.557 1.772 2.858", "O 1.323 -2.098 0.486", "O 0.136 -0.325 2.890", "H -2.814 0.284 -0.197", "H -1.390 -3.166 -0.575", "H -2.972 -2.244 -3.137", "H -0.395 0.550 -2.916", "H 1.262 2.195 1.914", "H 0.376 -2.253 0.096", "H 0.640 -0.535 -2.255", "H 1.423 3.351 0.338", "H 1.283 2.378 3.569", "H 1.011 0.891 2.958", "H 1.561 -1.136 0.252", "H 0.666 -1.130 2.774", "H -0.283 -0.166 2.016", "H 1.950 -2.690 0.030"]}, "notes_on_the_results": {"doubts": ["The highest point of the climb is held point 1, and no saddle, so the barrier is only a rough one."]}, "run_times": ["search by a learned potential (OrbMol-v2) plus a model of solvation (28 atoms): 817 s on 32 vCPUs (AMD EPYC).", "convergence of saddles, with the descents to their ends, by B3LYP-D4 in C-PCM water, in PySCF, 14 runs (28 atoms): 545 to 1,931 s each on 16 vCPUs (AMD EPYC, Intel Xeon).", "relaxation of the lowest candidates by B3LYP-D4 in C-PCM water, in PySCF, 13 runs (28 atoms): 103 to 1,161 s each on 16 vCPUs (AMD EPYC, Intel Xeon).", "vibrations by B3LYP-D4 in C-PCM water, in PySCF, 16 runs (28 atoms): 583 to 1,235 s each on 32 vCPUs (AMD EPYC, Intel Xeon).", "def2-TZVPD single points in PySCF, in four functionals in SMD water, and in ωB97M-V also in C-PCM and a vacuum, 24 runs (28 atoms): 740 to 1,412 s each on 8 vCPUs (AMD EPYC, Intel Xeon).", "search by a learned potential (OrbMol-v2) plus a model of solvation, 4 runs (13 to 28 atoms): 117 to 1,108 s each on 16 vCPUs (AMD EPYC, Intel Xeon).", "relaxed scan of a bond by B3LYP-D4 in C-PCM water, in PySCF (28 atoms): 932 s on 16 vCPUs (AMD EPYC).", "relaxation of the lowest candidates by B3LYP-D4 in C-PCM water, in PySCF (13 atoms): 312 s on 8 vCPUs (Intel Xeon).", "vibrations by B3LYP-D4 in C-PCM water, in PySCF (13 atoms): 215 s on 16 vCPUs (Intel Xeon).", "relaxation of the lowest candidates by B3LYP-D4 in C-PCM water, in PySCF, 8 runs (2 to 15 atoms): 12 to 165 s each on 4 vCPUs (AMD EPYC, Intel Xeon).", "vibrations by B3LYP-D4 in C-PCM water, in PySCF, 4 runs (2 to 15 atoms): 7 to 311 s each on 4 vCPUs (AMD EPYC).", "search by a learned potential (OrbMol-v2) plus a model of solvation, 3 runs (2 to 10 atoms): 11 to 231 s each on 4 vCPUs (AMD EPYC).", "def2-TZVPD single points in PySCF, in four functionals in SMD water, and in ωB97M-V also in C-PCM and a vacuum, 5 runs (2 to 15 atoms): 11 to 296 s each on 4 vCPUs (AMD EPYC, Intel Xeon)."]}